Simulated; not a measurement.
{"formula": "BeAlSiO4(OH)", "space_group": "P2_1/c", "property": "the elastic constants, and the bulk, shear and Young's moduli", "method": {"name": "small strains, starting from the crystal as relaxed in LDA", "program": "our DFT code", "run_in": "LDA", "as_run": ["Our DFT code strained the relaxed crystal, in LDA."], "in_general": "The cell is strained slightly along each independent direction, its atoms are relaxed, and the elastic constants are read from the stresses, in the ground state's own method and magnetic order. The moduli are Hill's means for a dense polycrystal at 0 K. They say how a perfect crystal gives at first, and nothing of when it yields or breaks. Our DFT code, VASP or ABINIT gives the forces and stresses, and our own scripts fit the constants to them. Outside our DFT code they also relax the atoms, and they correct VASP's stress for its cutoff."}, "notes": ["Our DFT code strained the relaxed crystal, in LDA."], "structure": {"cell": {"a": 4.584, "b": 14.193, "c": 4.743, "beta": 100.15}, "sites": [["Be", "4e", 0.0437, 0.1991, 0.3275], ["Al", "4e", 0.4587, 0.5554, 0.2477], ["H", "4e", 0.5214, 0.2056, 0.4823], ["Si", "4e", 0.0364, 0.6002, 0.6766], ["O", "4e", 0.0319, 0.7008, 0.8453], ["O", "4e", 0.1506, 0.6227, 0.376], ["O", "4e", 0.2627, 0.5312, 0.8816], ["O", "4e", 0.2918, 0.0536, 0.8985], ["O", "4e", 0.3807, 0.1691, 0.3443]], "relaxed_in": "LDA", "starting_structure": "a measured one from the Crystallography Open Database"}, "values": {"bulk_modulus_in_GPa": 156, "shear_modulus_in_GPa": 97, "Young's_modulus_in_GPa": 240}, "notes_on_the_results": {"notes": ["Elastic constants in GPa (atoms relaxed under strains of about 1%, x along a and y in the plane of a and b): C₁₁ = 289, C₁₂ = 90.1, C₁₃ = 106, C₂₂ = 253, C₂₃ = 80.4, C₃₃ = 322, C₄₄ = 105, C₅₅ = 110, C₆₆ = 80.2, C₁₅ = 14.1, C₂₅ = 15.4, C₃₅ = −8.3, C₄₆ = 13.7.", "A polycrystal, by Hill's mean: bulk modulus 156 GPa, shear modulus 96.7 GPa, Young's modulus 240 GPa, Poisson's ratio 0.24."]}, "run_times": {"this_calculation": ["Our DFT code, LDA relaxation in a fixed cell for the elastic constants, 9 runs (36 atoms, 72 k-points): from 10 s to 24 s (both of those: 5 steps) on 16 vCPUs, summing to 2.4 min."]}}